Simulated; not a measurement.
{"formula": "NbAu3", "space_group": "P4/mmm", "property": "Mössbauer parameters", "of": {"nucleus": "197Au"}, "method": {"name": "r²SCAN", "program": "dft", "known_error": "Those of linear gold(I) were 11 to 38% too small, and those of square-planar gold(III) up to 1.9 mm/s off, most of all where the measured one is near zero."}, "notes": ["Spin–orbit coupling is left out, which can move the gradients at and beside Au. In our tests it moved some heavy elements' by next to nothing, and Bi's in Bi₂Se₃ by over half.", "The line was fitted to shifts from −1.47 to +2.45 mm/s, so one outside that range may be further off."], "values": {"sites": {"Au1": {"isomer_shift_mm_per_s": null, "quadrupole_splitting_mm_per_s": 1.02, "Vzz_1e21_V_per_m2": 9.61, "asymmetry": 0, "Vzz_axis": "along c"}, "Au2": {"isomer_shift_mm_per_s": null, "quadrupole_splitting_mm_per_s": -0.59, "Vzz_1e21_V_per_m2": -5.54, "asymmetry": 0, "Vzz_axis": "along c"}}}, "structure": {"cell": {"a": 2.913, "c": 8.245}, "sites": [["Nb", "1a", 0, 0, 0], ["Au", "1b", 0, 0, 0.5], ["Au", "2h", 0.5, 0.5, 0.2438]], "relaxed_in": "r²SCAN", "starting_structure": "a calculated one from the Alexandria database"}, "ground_state": {"method": "r²SCAN", "program": "dft", "energy_above_hull_meV_per_atom": 3, "magnetic_order": "none"}, "notes_on_the_results": {"notes": ["The parameters are for atoms at rest. Velocities are for the γ ray of 77.3 keV. The splitting has the sign of eQVzz, for the ground level's tabulated quadrupole moment Q of +547 mb (Stone, IAEA, INDC(NDS)-0833, 2021). A site's number counts its element's sites in the structure's order.", "At Au1 the isomer shift comes out as +0.33 mm/s.", "At Au2 the isomer shift comes out as +2.57 mm/s.", "By Löwdin's projections in the DFT code, Au1's d orbitals hold 9.77 electrons, and dxy + dx²−y² − (dxz + dyz)/2 − dz² is +0.01, with z along the axis of Vzz; Au2's d orbitals hold 9.63 electrons, and dxy + dx²−y² − (dxz + dyz)/2 − dz² is +0.03, with z along the axis of Vzz. These counts move charge from anions to cations, so they compare only between sites with like neighbours, and to about 0.03 electron. A positive imbalance makes Vzz more positive, but uneven p orbitals, which aren't counted, often outweigh it.", "The isomer shift is against a source in Pt, from the density at the nucleus by a straight line that is fitted to the measured shifts of 12 sites. It misses those by nearly a fifth of their range, so the shift isn't given as a value."]}, "run_times": {"this_property": ["r²SCAN single point with electric field gradients (4 atoms, 14,112 k-points): 1.8 min on 4 vCPUs (Intel Xeon).", "r²SCAN single point with electric field gradients on a coarser k-mesh as a check (4 atoms, 5,488 k-points): 48 s on 4 vCPUs (Intel Xeon).", "r²SCAN single point (4 atoms, 3,072 k-points): 22 s on 4 vCPUs (AMD EPYC).", "Together these used 12 vCPU-minutes."]}}